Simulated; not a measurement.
{"formula": "Sr2Ag2NpS5", "space_group": "C2/m", "property": "band gap", "method": {"name": "HSE06, without phonons or spin–orbit coupling", "program": "dft", "known_error": "We have no test on such magnets, and in our tests on four magnetic dioxides of actinides HSE06 missed the measured gap by 0.3 eV on average."}, "notes": ["Whether the gap is direct is judged in the zone of the magnetic cell, which is twice as large as the crystal's primitive cell and folds its bands.", "Spin–orbit coupling, which is left out, splits a partly filled f shell, and may change this gap markedly.", "The remaining notes are on the crystal's structure and ground state.", "A partly filled 5f shell has several states in r²SCAN, and a calculation can end in one that is up to 0.1 eV per atom above the lowest, with another gap and another ranking of the magnetic orders.", "The ground state's moments on neptunium are the spins alone, without the orbital moments that spin–orbit coupling brings. The real moments on neptunium, and their order, may be quite different, or they may vanish.", "r²SCAN puts the filled 5f levels of neptunium too high and the empty ones too low, so the real gap may be much wider than r²SCAN's.", "r²SCAN can choose the wrong magnetic order, or give one to a crystal that really has none."], "caution": "The crystal's structure or ground state is in some doubt; see the notes after the results.", "values": {"band_gap_eV": 1.8, "gap_type": "indirect", "least_direct_gap_eV": 2.09, "band_gap_with_spin_orbit_eV": null}, "structure": {"cell": {"a": 13.59, "b": 4.064, "c": 9.982, "beta": 120.72}, "sites": [["Ag", "4i", 0.407, 0, 0.6629], ["Sr", "4i", 0.1616, 0, 0.7298], ["Np", "2a", 0, 0, 0], ["S", "2d", 0, 0.5, 0.5], ["S", "4i", 0.1808, 0, 0.2871], ["S", "4i", 0.3901, 0, 0.063]], "relaxed_in": "r²SCAN", "starting_structure": "a calculated one, made by putting other elements into a structure from the Materials Project or the Crystallography Open Database and relaxing it with the learned potential PET-OMat"}, "ground_state": {"method": "r²SCAN", "program": "dft", "energy_above_hull_meV_per_atom": 0, "band_gap_eV": 0.96, "band_gap_with_spin_orbit_eV": 0.89, "magnetic_order": "antiferromagnetic", "kind_of_order_is_decided_in_this_method": false}, "notes_on_the_results": {"notes": ["HSE06 with spin–orbit coupling isn't set up here for magnets. The change that the coupling makes in r²SCAN would leave a gap of 1.73 eV, but what it does to this partly filled shell there needn't hold in HSE06.", "The remaining notes are on the crystal's structure and ground state.", "The magnetic order is undecided, since the lowest states are too close to rank with confidence.", "The gap depends on the order: in r²SCAN and on the same k-points, another state, with a net moment of 3.0 μB per formula unit, has a gap that is 0.08 eV narrower."]}, "run_times": {"this_property": ["HSE06 single point with band energies (20 atoms, 25 k-points, bands at 9 k-points, spin-polarised): 20 min on 16 vCPUs (Intel Xeon).", "HSE06 single point with band energies (20 atoms, 25 k-points, bands at 9 k-points, spin-polarised): 14 min on 32 vCPUs (Intel Xeon).", "PBEsol+U single point, 2 runs (20 atoms, 10 k-points, spin-polarised): 18 to 60 s each on 4 vCPUs (Intel Xeon).", "PBEsol+U search for the lowest filling of the orbitals (20 atoms, 10 k-points, spin-polarised, light settings): 60 s on 4 vCPUs (AMD EPYC).", "Together these used 13 vCPU-hours."]}}